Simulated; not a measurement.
{"series": "Core levels after a step on α-cristobalite SiO₂(101) with 4.9 single silanols per nm²: AlCl₃ monomer loses one Cl after another, the first as it arrives from the gas", "what_changes": "the number of ligands already lost", "about": "These values are gathered from the members' own records, and the series may have further members that aren't given here. A pair of members is compared in the methods that have both. The methods disagree on it if two put it in opposite orders, each by more than any stated margin, and it's otherwise too close to tell if one is within that margin. Signs are counted likewise. A percentage is null where the mean size is within the margin. Agreement between methods doesn't show that they're right.", "quantities": [{"quantity": "Al 2p3/2 binding energy from the clean face's vacuum level, in eV", "methods_and_checks": ["Plane-wave PAW DFT in VASP 6.6.1, as the difference of total energies with and without a core hole, corrected on a surface for the hole's periodic images. Each functional takes the same structure, which r²SCAN+rVV10 in our DFT code relaxed, mostly from a learned potential's proposal. Each element's binding energies are tied to one measured line, so the functionals' agreement on their size shows little, and it's their changes between members that test them. The runs have a frozen core, and on our test molecules r²SCAN's 2p shifts of Al, Si, P and S were on average 6 to 7% larger than all-electron PySCF's, by up to 0.6 eV, and some metals' were off by as large a share or more. A small shift whose initial- and final-state parts nearly cancel can be off by a larger one. A member with unlike atoms of an element gives the sort that its note names. Unless the quantity names an element, that atom can be of another element from one member to the next, as the one that binds comes first. Outside metals each face has its own zero, its vacuum level, so a change of binding energy between faces includes that of their potentials, and spectra wouldn't show it as it stands. Members can differ in their site and coverage, and their own records have the known errors."], "members": [{"member": "0", "note": "2p3/2 of Al in AlCl2, bonded to 2 Cl, and to 2 O of the surface; its sort is unchecked against measurements", "r²SCAN": 81.02, "HSE06": 81.0, "PBEsol": 80.77}, {"member": "1", "note": "2p3/2 of Al in AlCl, bonded to Cl, and to 3 O of the surface; its sort is unchecked against measurements", "r²SCAN": 80.85, "HSE06": 80.84, "PBEsol": 80.61}], "agreement": {"margin": 0.1, "all methods": {"on_each_member's_sign": {"agree": 2, "disagree": 0}, "on_each_pair's_order": {"agree": 1, "disagree": 0}}, "HSE06 against r²SCAN": {"on_each_member's_sign": {"agree": 2, "disagree": 0}, "on_each_pair's_order": {"agree": 1, "disagree": 0}, "mean_difference": -0.015, "mean_absolute_difference_as_percent_of_the_mean_size": 0.0, "mean_absolute_difference_in_changes_between_members_as_percent_of_their_mean_size": 5.9}, "PBEsol against r²SCAN": {"on_each_member's_sign": {"agree": 2, "disagree": 0}, "on_each_pair's_order": {"agree": 1, "disagree": 0}, "mean_difference": -0.245, "mean_absolute_difference_as_percent_of_the_mean_size": 0.3, "mean_absolute_difference_in_changes_between_members_as_percent_of_their_mean_size": 5.9}}}, {"quantity": "Cl 2p3/2 binding energy from the clean face's vacuum level, in eV", "methods_and_checks": ["Plane-wave PAW DFT in VASP 6.6.1, as the difference of total energies with and without a core hole, corrected on a surface for the hole's periodic images. Each functional takes the same structure, which r²SCAN+rVV10 in our DFT code relaxed, mostly from a learned potential's proposal. Each element's binding energies are tied to one measured line, so the functionals' agreement on their size shows little, and it's their changes between members that test them. The runs have a frozen core, and on our test molecules r²SCAN's 2p shifts of Al, Si, P and S were on average 6 to 7% larger than all-electron PySCF's, by up to 0.6 eV, and some metals' were off by as large a share or more. A small shift whose initial- and final-state parts nearly cancel can be off by a larger one. A member with unlike atoms of an element gives the sort that its note names. Unless the quantity names an element, that atom can be of another element from one member to the next, as the one that binds comes first. Outside metals each face has its own zero, its vacuum level, so a change of binding energy between faces includes that of their potentials, and spectra wouldn't show it as it stands. Members can differ in their site and coverage, and their own records have the known errors."], "members": [{"member": "0", "note": "2p3/2 of Cl in AlCl2, bonded to Al; its sort is unchecked against measurements", "r²SCAN": 205.12, "HSE06": 205.12, "PBEsol": 205.14}, {"member": "1", "note": "2p3/2 of Cl in AlCl, bonded to Al; its sort is unchecked against measurements", "r²SCAN": 204.94, "HSE06": 204.95, "PBEsol": 204.97}], "agreement": {"margin": 0.1, "all methods": {"on_each_member's_sign": {"agree": 2, "disagree": 0}, "on_each_pair's_order": {"agree": 1, "disagree": 0}}, "HSE06 against r²SCAN": {"on_each_member's_sign": {"agree": 2, "disagree": 0}, "on_each_pair's_order": {"agree": 1, "disagree": 0}, "mean_difference": 0.005, "mean_absolute_difference_as_percent_of_the_mean_size": 0.0, "mean_absolute_difference_in_changes_between_members_as_percent_of_their_mean_size": 5.6}, "PBEsol against r²SCAN": {"on_each_member's_sign": {"agree": 2, "disagree": 0}, "on_each_pair's_order": {"agree": 1, "disagree": 0}, "mean_difference": 0.025, "mean_absolute_difference_as_percent_of_the_mean_size": 0.0, "mean_absolute_difference_in_changes_between_members_as_percent_of_their_mean_size": 5.6}}}, {"quantity": "shift from the substrate's own line, of a surface atom that the species has changed, in eV", "methods_and_checks": ["Plane-wave PAW DFT in VASP 6.6.1, as the difference of total energies with and without a core hole, corrected on a surface for the hole's periodic images. Each functional takes the same structure, which r²SCAN+rVV10 in our DFT code relaxed, mostly from a learned potential's proposal. Each element's binding energies are tied to one measured line, so the functionals' agreement on their size shows little, and it's their changes between members that test them. The runs have a frozen core, and on our test molecules r²SCAN's 2p shifts of Al, Si, P and S were on average 6 to 7% larger than all-electron PySCF's, by up to 0.6 eV, and some metals' were off by as large a share or more. A small shift whose initial- and final-state parts nearly cancel can be off by a larger one. A member with unlike atoms of an element gives the sort that its note names. Unless the quantity names an element, that atom can be of another element from one member to the next, as the one that binds comes first. Outside metals each face has its own zero, its vacuum level, so a change of binding energy between faces includes that of their potentials, and spectra wouldn't show it as it stands. Members can differ in their site and coverage, and their own records have the known errors."], "members": [{"member": "0", "note": "1s of surface O bonded to Si, and to Al of the species; its sort is unchecked against measurements", "r²SCAN": -0.85, "HSE06": -0.87, "PBEsol": -0.81}, {"member": "1", "note": "1s of surface O bonded to Si, and to Al of the species; its sort is unchecked against measurements", "r²SCAN": -0.84, "HSE06": -0.85, "PBEsol": -0.8}], "agreement": {"margin": 0.1, "all methods": {"on_each_member's_sign": {"agree": 2, "disagree": 0}, "on_each_pair's_order": {"agree": 0, "disagree": 0, "too_close_to_tell": 1}}, "HSE06 against r²SCAN": {"on_each_member's_sign": {"agree": 2, "disagree": 0}, "on_each_pair's_order": {"agree": 0, "disagree": 0, "too_close_to_tell": 1}, "mean_difference": -0.015, "mean_absolute_difference_as_percent_of_the_mean_size": 1.8, "mean_absolute_difference_in_changes_between_members_as_percent_of_their_mean_size": null}, "PBEsol against r²SCAN": {"on_each_member's_sign": {"agree": 2, "disagree": 0}, "on_each_pair's_order": {"agree": 0, "disagree": 0, "too_close_to_tell": 1}, "mean_difference": 0.04, "mean_absolute_difference_as_percent_of_the_mean_size": 4.7, "mean_absolute_difference_in_changes_between_members_as_percent_of_their_mean_size": null}}}]}